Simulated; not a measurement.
{"formula": "Na", "space_group": "Im-3m", "property": "relaxed structure and ground state", "method": {"name": "SCAN", "program": "VASP 6.6.1", "in_general": "The crystal is relaxed with density functional theory in VASP, a plane-wave PAW code, using SCAN, a meta-GGA functional, with spin. DFT starts from a learned potential's guess (PET-MAD or PET-OMat) where that lies near the starting structure, and from the starting structure too where the guess goes far. A few collinear magnetic orders are tried wherever a moment survives, and the relaxation keeps the starting symmetry unless such an order lowers it. All this is at 0 K, for perfectly ordered crystals, without zero-point energy, spin–orbit coupling, a Hubbard U or long-range dispersion forces. VASP gives the energies, forces and stresses, and our own optimiser moves the atoms and the cell, with the stress corrected for the finite cutoff."}, "values": {"volume_Å3_per_atom": 36.97, "density_g_per_cm3": 1.03, "formation_energy_eV_per_atom": 0.0, "band_gap_eV": 0.0, "magnetic_order": "none"}, "structure": {"cell": {"a": 4.197}, "sites": [["Na", "2a", 0, 0, 0]], "relaxed_in": "SCAN", "starting_structure": "a measured one from the Crystallography Open Database", "before_relaxation": {"space_group": "Im-3m", "cell": {"a": 4.235}, "sites": [["Na", "2a", 0, 0, 0]]}}, "measured": ["Measured at 78 K: a = 4.235 Å (Barrett, Acta Crystallographica, 1956; COD 9011002). The relaxed volume is 2.7% smaller."], "notes_on_the_results": {"notes": ["Relaxed Na: space group Im-3m, 1 atom in the primitive cell, 36.97 Å³ per atom, 1.03 g/cm³", "Neighbours: Na has 14 Na (8 at 3.63 and 6 at 4.20 Å).", "Formation energy: 0.000 eV per atom, from bcc Na (space group Im-3m).", "Magnetism: no moments survive from a start with parallel spins. The first, coarse run had moments, which died in the relaxation.", "Band gap (SCAN): none, so it is a metal. The density of states at the Fermi level, averaged over about 0.1 eV, is 0.46 per eV per atom."]}, "run_times": {"this_calculation": ["VASP, SCAN single point (1 atom, 5×5×5 k-mesh, spin-polarised, light settings): 19 s on 4 vCPUs (Intel Xeon).", "The learned potential PET-OMat, finite-difference Hessian to precondition DFT's relaxation, 3 runs (1 atom): 9 to 19 s each on 4 vCPUs, summing to 38 s.", "VASP, SCAN relaxation, 3 runs (1 atom): from 82 s (15×15×15 k-mesh, 3 steps) to 45 min (11×11×11 k-mesh, spin-polarised, 5 steps) on 4 vCPUs (Intel Xeon), summing to 55 min.", "VASP, SCAN single point with band energies (1 atom, 11×11×11 k-mesh, bands at 132 k-points): 39 s on 4 vCPUs (Intel Xeon).", "Together these used 3.8 vCPU-hours."]}}